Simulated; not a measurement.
{"formula": "YMgNiZn", "space_group": "F-43m", "property": "Bader charges", "method": {"name": "r²SCAN, with Bader's analysis of the density", "program": "our DFT code", "known_error": "In our tests on over 100 crystals, our DFT code's and VASP's mean charges of an element differed by 0.01 e in the median, and by about 0.3 e at most, in perchlorates, where our DFT code's match a calculation with all the electrons."}, "notes": ["A Bader charge is not an oxidation state: in a salt it's usually smaller, and in an alloy it also counts how the atoms share the space.", "Our own script averages the atoms' charges, and gives any maximum of the density on a bond between two like atoms of a non-metal or metalloid to those atoms.", "Electrons between the atoms, as in an electride, count as an atom's unless the density has a maximum there."], "caution": "The crystal's structure or ground state is in some doubt; see the notes after the results.", "values": {"mean_charges_e": {"Y": 1.5, "Mg": 1.51, "Ni": -1.64, "Zn": -1.36}, "mean_basin_volumes_Å3": {"Y": 15.6, "Mg": 6.5, "Ni": 25.4, "Zn": 25.1}}, "structure": {"cell": {"a": 6.619}, "sites": [["Y", "4a", 0, 0, 0], ["Mg", "4b", 0.5, 0.5, 0.5], ["Ni", "4c", 0.25, 0.25, 0.25], ["Zn", "4d", 0.75, 0.75, 0.75]], "relaxed_in": "r²SCAN", "starting_structure": "a calculated one from the Alexandria database"}, "ground_state": {"method": "r²SCAN", "program": "our DFT code", "energy_above_hull_meV_per_atom": 99, "magnetic_order": "antiferromagnetic"}, "notes_on_the_results": {"notes": ["The remaining notes are on the crystal's structure and ground state.", "Only some starts reach its moments, and DFT often gives such a metal moments that the real one lacks, so this one's may not be real."]}, "run_times": {"this_property": ["Our DFT code, r²SCAN single point with Bader charges (8 atoms, 1,372 k-points, spin-polarised): 56 s on 16 vCPUs (Intel Xeon)."]}}